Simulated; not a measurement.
{"film": "borosilicate glass with four B to 15 Si", "guest": "Sn", "charge": "+1", "method": "Plane-wave PAW DFT in our DFT code, at Γ, in fixed periodic cells with one added atom of the guest. Many starts were proposed by a learned potential, and r²SCAN found every structure here, with a cutoff of 330 eV, coarse grids and a held total spin. Energies are single points at those structures, with a free spin and the program's search for lower electronic states, in r²SCAN, r²SCAN+rVV10 and PBEsol at 570 eV, and in HSE06 and DD-PBE0 at 510 eV. (The cutoffs are smooth, and the program's warnings quote their upper ends, 10% higher.) Another method may prefer another site, spin or path than r²SCAN's. DD-PBE0 is PBE0 with 1/ε∞ of exact exchange, here 0.47. A full shell with a wide gap was tested for a magnetic state only in r²SCAN. There is no spin–orbit coupling, and no thermal or zero-point term. A cell's highest filled and lowest empty Kohn–Sham levels are given where they lie at the guest, shifted for its images, which can put them outside the gap.", "cells": "The film is modelled by 5 periodic cells, with no surface, which were chosen from 12 for a low energy and a wide gap. Each was built from chosen groups, with no dangling bond, by Wooten, Winer and Weaire's bond switching on our own rough springs, at a chosen 2.12 g/cm³, so its chemistry is assumed, and a deposited film has more defects. The learned potential PET-MAD-S 1.6 then relaxed each, with or without a brief anneal, and kept whichever of 40 or more local disturbances lowered it, and r²SCAN+rVV10 relaxed it to zero stress. This record uses 2 of them.", "check_against_measurements": "This film and charge haven't been checked. In the method's main check, which it missed, singly charged ions' barriers in SiO₂ and As₂Se₃ were about a quarter too low. Six looser comparisons were from 56% too low to 31% too high, and four disputed or doubtful measurements were missed by factors of 2 to 9.", "known_errors": "Cells' barriers scatter by a median 21% of their mean. A missed chain leaves a barrier too high, and a missed site too low. Searched twice as hard from another seed, 11 barriers under 2.8 eV moved by a mean of 7% (37% at worst). Higher ones are usually too high: 11 moved by a mean of 12% (39% at worst), mostly downwards. The RPA, at r²SCAN's structures, differed from 113 full shells' barriers by a mean of 4%, and VASP's r²SCAN from 14 barriers by 1%. In cells four times as large, 9 barriers at charge +1 moved by a mean of 1.4%, and 3 other saddles weren't found again. Real films have rarer and deeper traps, and other defects, than a few small cells do.", "film_alone": {"atoms_in_a_cell": {"Si": 30, "B": 8, "O": 72}, "density_g_per_cm3": 2.11, "r²SCAN_permittivity_at_Γ_as_a_median_of_three_cells": {"static": 3.62, "optical": 2.11}, "gap_at_Γ_eV": {"r²SCAN": 6.36, "r²SCAN+rVV10": 6.22, "PBEsol": 5.68, "HSE06": 7.48, "DD-PBE0": 10.54}}, "definitions": "A cell's barrier is the highest top on the lowest chain of hops found that takes the guest from its lowest site to a site at least 10 Å away, and counts from the lowest site. The search, in r²SCAN, pulled the guest from the low sites in many directions, ran elastic bands between some of them, converged the saddles that mattered, and relaxed to both sides of each. The other methods were run only at the first site and r²SCAN's one or two highest tops, so they can miss their own highest. It's that atom's own barrier, with no field and no other defect. The charge is the whole cell's, and the barrier has no correction for its images. The film's strain energy is that of its atoms as they stand, with the guest taken away, over the untouched film. Its lasting change compares the last site with the first, each emptied and relaxed. Two of the film's atoms count as bonded up to 0.33 Å over their covalent radii's sum, unless both are Si, Ge, B or P and they share two or more N, O or C neighbours. A bond is listed as broken or made only if their distance also changes by over 0.5 Å, and a metal's contacts with metals, Si or Ge aren't listed.", "this_charge's_mean_energy_over_the_stablest_at_mid-gap_eV": {"r²SCAN": 0.0, "HSE06": 0.0}, "mean_barrier_eV": {"r²SCAN": 0.54, "r²SCAN+rVV10": 0.56, "PBEsol": 0.57, "HSE06": 0.48, "DD-PBE0": 0.5}, "methods_spread_percent_of_r²SCAN's": 17, "methods_agree_on_the_cells'_order": true, "rates": {"about": "log₁₀ of the rate a second of such a move, from each method's mean barrier, with an assumed prefactor of 10¹³ a second, no field, and the film and the charge unchanged. An error of 0.2 eV is 1.5 powers of ten at 400 °C.", "100 °C": {"r²SCAN": 5.7, "r²SCAN+rVV10": 5.4, "PBEsol": 5.3, "HSE06": 6.5, "DD-PBE0": 6.2, "r²SCAN's_slowest_and_fastest_cells": [4.6, 6.8]}, "400 °C": {"r²SCAN": 9.0, "r²SCAN+rVV10": 8.8, "PBEsol": 8.7, "HSE06": 9.4, "DD-PBE0": 9.3, "r²SCAN's_slowest_and_fastest_cells": [8.3, 9.6]}}, "by_cell": {"cell 1": {"search": "176 pulls and 4 bands met 32 sites and 11 converged saddles, in 5,882 force calls, of which the last 3,693 gained little or nothing.", "barrier_eV": {"r²SCAN": 0.46, "r²SCAN+rVV10": 0.45, "PBEsol": 0.46, "HSE06": 0.45, "DD-PBE0": 0.44}, "r²SCAN": {"lowest_site": {"film's_bonds_changed": "none", "neighbours_Å": "O 2.60", "guest's_Bader_charge_e": 0.88, "cell's_moment_μB": 1.0, "guest's_Hirshfeld_moment_μB": 0.82, "highest_filled_level": {"over_the_film's_valence_edge_eV": 2.34, "share_on_the_guest": 0.77}, "lowest_empty_level": {"over_the_film's_valence_edge_eV": 3.94, "share_on_the_guest": 0.62}, "film's_strain_energy_eV": 0.41, "atoms_within_3.6_Å_of_the_guest_xyz": "O 1.10 -2.35 -0.14; O -2.45 -0.98 -0.70; O -2.17 1.46 -0.84; O -0.39 2.91 0.38; O 2.74 1.21 1.15; O 3.12 -1.30 0.51; B 2.47 -2.41 0.07; Si -1.66 2.99 -0.64; Si -3.35 0.35 -0.97; O -1.31 -3.30 -0.32; Si -2.25 -2.47 -1.33"}, "highest_top": {"distance_from_the_lowest_site_Å": 11.7, "film's_bonds_changed_since_then": "none", "neighbours_Å": "O 2.42", "guest's_Bader_charge_e": 0.89, "cell's_moment_μB": 1.0, "guest's_Hirshfeld_moment_μB": 0.79, "highest_filled_level": {"over_the_film's_valence_edge_eV": 2.17, "share_on_the_guest": 0.73}, "lowest_empty_level": {"over_the_film's_valence_edge_eV": 3.28, "share_on_the_guest": 0.66}, "film's_strain_energy_eV": 0.42, "atoms_within_3.6_Å_of_the_guest_xyz": "O -1.82 -0.89 -1.33; O 1.63 -2.46 0.19; O 0.46 3.07 0.76; O -2.77 1.48 -0.86; O -0.05 -2.78 -1.70; O 1.44 2.56 -1.59; Si -1.64 -2.54 -1.58; Si -2.91 0.25 -1.89; O -1.18 -1.91 2.81"}, "hops": [{"top_eV": 0.34, "neighbours_at_the_top_Å": "O 2.47, O 2.63", "next_site_eV": 0.29, "neighbours_there_Å": "O 2.49, O 2.55", "guest_moves_Å": 2.8, "film's_largest_move_Å": 0.7}, {"top_eV": 0.34, "neighbours_at_the_top_Å": "O 2.48, O 2.65", "next_site_eV": 0.09, "neighbours_there_Å": "O 2.53, O 2.58, O 2.63", "guest_moves_Å": 3.9, "film's_largest_move_Å": 0.4, "lesser_sites_passed": 1}, {"top_eV": 0.36, "neighbours_at_the_top_Å": "O 2.40", "next_site_eV": 0.3, "neighbours_there_Å": "O 2.44, O 2.49", "guest_moves_Å": 4.9, "film's_largest_move_Å": 0.2, "lesser_sites_passed": 3}, {"top_eV": 0.46, "neighbours_at_the_top_Å": "O 2.42", "next_site_eV": 0.33, "neighbours_there_Å": "O 2.53, O 2.54", "guest_moves_Å": 2.7, "film's_largest_move_Å": 0.3, "lesser_sites_passed": 1}], "film's_bonds_changed_at_the_end": "none", "lasting_change_in_the_film_eV": 0.0}}, "cell 2": {"search": "201 pulls and 8 bands met 51 sites and 20 converged saddles, in 8,806 force calls, of which the last 3,985 gained little or nothing.", "barrier_eV": {"r²SCAN": 0.62, "r²SCAN+rVV10": 0.68, "PBEsol": 0.69, "HSE06": 0.51, "DD-PBE0": 0.55}, "r²SCAN": {"lowest_site": {"film's_bonds_changed": "none", "neighbours_Å": "O 2.52, O 2.57, O 2.60", "guest's_Bader_charge_e": 0.89, "cell's_moment_μB": 1.0, "guest's_Hirshfeld_moment_μB": 0.75, "highest_filled_level": {"over_the_film's_valence_edge_eV": 2.8, "share_on_the_guest": 0.69}, "lowest_empty_level": {"over_the_film's_valence_edge_eV": 4.55, "share_on_the_guest": 0.64}, "film's_strain_energy_eV": 0.39, "atoms_within_3.6_Å_of_the_guest_xyz": "O -2.08 -0.20 1.41; O -2.43 0.12 -0.81; O 0.67 -1.26 2.17; B -2.95 0.25 0.45; O 1.73 1.74 -1.87; O 2.73 1.45 0.60; O 0.52 -3.15 0.46; O 1.69 0.75 2.89; B 1.34 -0.52 3.15; B -2.09 -0.24 2.82; Si 2.45 2.50 -0.62; Si 1.12 -2.84 1.90"}, "highest_top": {"distance_from_the_lowest_site_Å": 7.4, "film's_bonds_changed_since_then": "none", "neighbours_Å": "O 2.30", "guest's_Bader_charge_e": 0.88, "cell's_moment_μB": 1.0, "guest's_Hirshfeld_moment_μB": 0.81, "highest_filled_level": {"over_the_film's_valence_edge_eV": 1.8, "share_on_the_guest": 0.78}, "lowest_empty_level": {"over_the_film's_valence_edge_eV": 2.7, "share_on_the_guest": 0.74}, "film's_strain_energy_eV": 0.48, "atoms_within_3.6_Å_of_the_guest_xyz": "O 0.19 -2.26 0.35; O -2.12 -1.63 1.26; Si -1.27 -2.94 0.83; B 1.41 -3.00 0.17; O -3.10 0.70 1.11; O 0.53 -0.62 -3.37"}, "hops": [{"top_eV": 0.52, "neighbours_at_the_top_Å": "O 2.43", "next_site_eV": 0.14, "neighbours_there_Å": "O 2.49, O 2.59", "guest_moves_Å": 4.8, "film's_largest_move_Å": 0.2, "lesser_sites_passed": 5}, {"top_eV": 0.6, "neighbours_at_the_top_Å": "O 2.48, O 2.49", "next_site_eV": 0.4, "neighbours_there_Å": "O 2.44, O 2.52", "guest_moves_Å": 4.3, "film's_largest_move_Å": 0.9, "lesser_sites_passed": 4}, {"top_eV": 0.62, "neighbours_at_the_top_Å": "O 2.30", "next_site_eV": 0.33, "neighbours_there_Å": "O 2.39, O 2.50", "guest_moves_Å": 2.2, "film's_largest_move_Å": 0.8, "lesser_sites_passed": 1}, {"top_eV": 0.59, "neighbours_at_the_top_Å": "O 2.35", "next_site_eV": 0.51, "neighbours_there_Å": "O 2.47, O 2.52", "guest_moves_Å": 2.9, "film's_largest_move_Å": 0.4, "lesser_sites_passed": 1}], "film's_bonds_changed_at_the_end": "none", "lasting_change_in_the_film_eV": 0.0}}}, "run_times": ["further relaxations at one charge, in r²SCAN at the searches' cutoff, in our DFT code, 2 runs (111 atoms): 167 to 172 s each on one H100.", "a stretch of the search for hops, in r²SCAN at the searches' cutoff, in our DFT code, 2 runs (111 atoms): 1,283 to 1,927 s each on one H100.", "single points in r²SCAN, with the search for lower states, in our DFT code, 7 runs (110 to 111 atoms): 71 to 677 s each on 8 vCPUs (AMD EPYC 9755).", "single points in r²SCAN, then r²SCAN+rVV10, then PBEsol, with the search for lower states, in our DFT code, 6 runs (111 atoms): 199 to 324 s each on 8 vCPUs (AMD EPYC 9755).", "single points in HSE06, then DD-PBE0, with the search for lower states, in our DFT code, 6 runs (111 atoms): 22 to 41 s each on one H100.", "relaxations of the film with the guest taken out, in r²SCAN at the searches' cutoff, in our DFT code, 2 runs (110 atoms): 317 to 324 s each on 4 vCPUs (AMD EPYC 9755)."]}